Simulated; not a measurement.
{"formula": "Y2GeO5", "space_group": "C2/c", "property": "band gap under pressure", "method": {"name": "r²SCAN, from cells of slightly less and more volume with the shape and atoms relaxed, at 0 K", "program": "dft", "known_error": "In our tests of r²SCAN on nine mostly stiff crystals without moments, the gap's dE/d ln V was on average 1.0 eV from the measured one and its dE/dP 7 meV per GPa, though a soft crystal's error per GPa can be many times that."}, "notes": ["The remaining notes are on the crystal's structure and ground state.", "The gap in r²SCAN is typically 20 to 30% too narrow, by our tests."], "caution": "Some of these results are doubtful; see the notes after them.", "structure": {"cell": {"a": 14.876, "b": 6.838, "c": 10.467, "beta": 121.89}, "sites": [["Y", "8f", 0.0351, 0.2422, 0.4649], ["Y", "8f", 0.1376, 0.1278, 0.8371], ["Ge", "8f", 0.1848, 0.4056, 0.3084], ["O", "8f", 0.0168, 0.0973, 0.8972], ["O", "8f", 0.0842, 0.4953, 0.1341], ["O", "8f", 0.1167, 0.2029, 0.3232], ["O", "8f", 0.1965, 0.1542, 0.6757], ["O", "8f", 0.2043, 0.4258, 0.9458]], "relaxed_in": "r²SCAN", "starting_structure": "a measured one from the Crystallography Open Database"}, "values": {"gap_slope_with_pressure_meV_per_GPa": null, "gap_slope_with_log_volume_eV": null, "least_direct_gap_slope_with_log_volume_eV": null, "hydrostatic_bulk_modulus_GPa": 79.4}, "ground_state": {"method": "r²SCAN", "program": "dft", "energy_above_hull_meV_per_atom": 0, "band_gap_eV": 4.81, "magnetic_order": "none"}, "notes_on_the_results": {"notes": ["With 2% less and more volume (steps of 0.02 in ln V), and the shape and atoms relaxed, the pressure changes by +1.51 and −1.67 GPa, which is a bulk modulus of 79.4 GPa. Each 1% of volume changes a by 0.08%, b by 0.43% and c by 0.44%, and the angles too.", "The r²SCAN gap changes by +41 meV when squeezed and by −63 meV when stretched. Those make no single slope. The squeezed side alone gives a dE/d ln V of −2.07 eV and the stretched side −3.16, and neither counts as a result.", "The least direct gap changes by +48 meV when squeezed and by −63 meV when stretched. Those make no single slope. The squeezed side alone gives a dE/d ln V of −2.40 eV and the stretched side −3.16, and neither counts as a result."]}, "run_times": {"this_property": ["r²SCAN relaxation in a fixed cell, 9 runs (32 atoms, 100 k-points): from 53 s (6 steps) to 3.9 min (7 steps) on 16 vCPUs, summing to 20 min.", "r²SCAN single point with band energies, 3 runs (32 atoms, 24 k-points): from 7 s (bands at 28 k-points) to 27 s (bands at 49 k-points) on 16 vCPUs, summing to 45 s.", "Together these used 5.4 vCPU-hours."]}}